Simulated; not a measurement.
{"formula": "LiRuF5", "space_group": "C2/c", "property": "refractive index and optical absorption", "method": {"name": "r²SCAN by independent particles, moved to HSE06's gap, without excitons, local fields, phonons or spin–orbit coupling", "program": "dft", "known_error": "We have no test on magnets, and in our tests on 54 other crystals with direct gaps over 1.2 eV, it missed the refractive index measured below the gap by 3% on average."}, "notes": ["The onsets share the error of HSE06's gap. In our one test on a magnet of a 4d or 5d metal HSE06's gap was about 2 eV wider than the measured one, and in 44 magnetic insulators of 3d metals it missed by 0.7 eV on average.", "Coordinates of k are in the reciprocal axes of the conventional cell.", "The remaining notes are on the crystal's structure and ground state.", "r²SCAN can choose the wrong magnetic order, or give one to a crystal that really has none."], "caution": "Some of these results are doubtful; see the notes after them.", "values": {"refractive_index_at_long_wavelengths": 1.69, "electronic_permittivity": 2.84, "refractive_index_at_589_nm": 1.74, "refractive_index_at_589_nm_by_polarisation": {"along b": 1.66, "nearly perpendicular to the bc plane": 1.71, "at 4° from c": 1.85}, "birefringence_at_long_wavelengths": 0.117, "birefringence_at_589_nm": 0.186, "abbe_number": null, "onset_of_direct_absorption_at_1_per_μm_eV": 2.76, "onset_above_band_gap_eV": 0.06, "onset_of_direct_absorption_at_10_per_μm_eV": 3.66, "direct_absorption_at_589_nm_per_μm": 0, "efficiency_of_an_ideal_solar_cell_0.5_μm_thick_by_direct_absorption_percent": 4.2}, "structure": {"cell": {"a": 8.319, "b": 6.483, "c": 7.441, "beta": 116.84}, "sites": [["Li", "4e", 0, 0.4691, 0.25], ["Ru", "4a", 0, 0, 0], ["F", "4e", 0, 0.8958, 0.25], ["F", "8f", 0.0331, 0.288, 0.4593], ["F", "8f", 0.2518, 0.4578, 0.8623]], "relaxed_in": "r²SCAN", "starting_structure": "a calculated one from the Alexandria database"}, "ground_state": {"method": "r²SCAN", "program": "dft", "energy_above_hull_meV_per_atom": 22, "magnetic_order": "antiferromagnetic"}, "notes_on_the_results": {"notes": ["Every transition is moved up by 1.86 eV, which makes the least direct gap 2.69 eV, as in HSE06. That is also its band gap.", "The transition across r²SCAN's least direct gap, at the zone-boundary point k = (0.5, 0.5, −0.5), is forbidden or nearly so: its Kane energy 2|p|²/m is under 0.01 eV. No transition at that point up to 3.0 eV higher has a mean Kane energy of 1 eV.", "Some polarisation reaches 1 per μm at 2.72 eV, and each has done so by 3.08 eV. But they don't all reach it at once until 3.67 eV.", "Up to 10 eV, the mean ε₂, smoothed by 0.1 eV, has peaks of 2.2 at 4.1 eV, 2.9 at 6.7 eV and 2.6 at 9.1 eV.", "The mean index rises by 0.0539 from 656 to 486 nm, for an Abbe number of 13.7, which doesn't count, since the crystal absorbs at or near those wavelengths.", "Sunlight (AM1.5G) offers 4.1 mA/cm² above the band gap of 2.69 eV, of which a film 500 nm thick on a mirror, with no reflection at its front, absorbs 1.9. With only the radiative loss of a perfect absorber with that gap, a film's efficiency would be 4.2%. That is as uncertain as the absorption near the edge.", "The shift exceeds the gap that it corrects, so the strength of the absorption near the edge is uncertain. Where that absorption is strong, the index is uncertain too, even at long wavelengths. In a magnet one shift for all transitions is crude, and those within an ion's own shell, which colour many such crystals, are missing.", "The remaining notes are on the crystal's structure and ground state.", "Without a U, the gap in r²SCAN of a compound with moments on an open d shell can be several times too narrow.", "The ground state leaves out spin–orbit coupling, which is strong on Ru, and can change or remove the moments, and with them the order and any gap."]}, "run_times": {"this_property": ["HSE06 single point with band energies (14 atoms, 45 k-points, bands at 6 k-points, spin-polarised): 42 s on 16 vCPUs (Intel Xeon).", "r²SCAN single point with independent-particle optics (14 atoms, 245 k-points, 105 bands, k·p interpolation between the k-points, spin-polarised): 42 s on 16 vCPUs (AMD EPYC).", "r²SCAN single point with independent-particle optics (14 atoms, 245 k-points, 1 k-point for the optics, 29 empty bands, spin-polarised): 77 s on 16 vCPUs (Intel Xeon).", "Together these used 43 vCPU-minutes."]}}